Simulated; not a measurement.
{"formula": "YPd3Sn2", "space_group": "P6_3/mmc", "property": "relaxed structure and formation energy", "method": {"name": "r²SCAN", "program": "dft", "known_error": "On alloys and other crystals with few anions or none in our tests, it missed measured formation enthalpies by 0.05 eV per atom and volumes by 1.5% on average. Its competing phases and elements may have used any of our builds. Put on one zero, their energies agreed within 0.13 meV per atom in nine of ten, but about one magnetic run in fifty ended in another state."}, "notes": ["A learned potential took the relaxation's first steps, and DFT finished it. No distortion of lower symmetry was looked for, except any that an order of spins or orbitals brings, so the crystal may be unstable against one.", "The values with spin–orbit coupling rest on a further run, with no atom moved. All the others leave it out.", "The hull is built from a list of measured and predicted phases of these elements, in the same method. Most of those were relaxed by a learned potential and then loosely by DFT, which in a few left the potential's cell as it was.", "In our tests the cohesive energies of 22 transition metals missed by 0.4 eV per atom on average, and a compound carries its elements' errors in proportion.", "The states at the Fermi level are averaged over about 0.1 eV.", "A label such as Pd1 counts that element's sites, in the structure's order.", "The formation energy is relative to hcp Y (ferromagnetic in r²SCAN, unlike the real metal; the moments lower that metal by about 40 meV per Y atom), fcc Pd (ferromagnetic in r²SCAN, unlike the real metal; the moments lower that metal by about 10 meV per Pd atom) and grey Sn.", "Our list of phases has no other structure of this formula, so none was compared.", "r²SCAN puts grey tin, the reference for Sn, about 0.1 eV per atom too far below white tin, the metal (against the real difference in Mehl et al., arXiv:2010.07168). So a metal's formation energy can be about 0.1 eV too high for each Sn atom, as our fit to measured intermetallics also finds, with a wide scatter. That changes its energy above the hull only where elemental Sn is a competing phase."], "structure": {"cell": {"a": 4.594, "c": 12.68}, "sites": [["Y", "2b", 0, 0, 0.25], ["Pd", "2a", 0, 0, 0], ["Pd", "4f", "1/3", "2/3", 0.1302], ["Sn", "4f", "1/3", "2/3", 0.5896]], "relaxed_in": "r²SCAN", "before_relaxation": {"source": "a guess, made by putting other elements into another crystal's structure, and relaxing or resizing it with learned potentials", "space_group": "P6_3/mmc", "cell": {"a": 4.615, "c": 12.532}, "sites": [["Y", "2b", 0, 0, 0.25], ["Pd", "2a", 0, 0, 0], ["Pd", "4f", "1/3", "2/3", 0.1288], ["Sn", "4f", "1/3", "2/3", 0.5922]]}}, "values": {"formation_energy_eV_per_atom": -0.766, "energy_above_hull_meV_per_atom": 22, "cohesive_energy_eV_per_atom": 4.59, "band_gap_eV": 0.0, "states_at_fermi_level_per_eV_per_atom": 0.51, "unenhanced_sommerfeld_coefficient_mJ_per_K2_per_mol_of_atoms": 1.21, "density_g_per_cm3": 9.25, "volume_Å3_per_atom": 19.31, "magnetic_order": "none", "formation_energy_with_spin_orbit_eV_per_atom": -0.761, "band_gap_with_spin_orbit_eV": 0.0, "states_at_fermi_level_with_spin_orbit_per_eV_per_atom": 0.52, "dimensions_of_bonding": 3, "is_polar": false, "nearest_neighbours_Å": {"Pd–Sn": 2.7, "Y–Pd": 3.06}, "neighbours": {"Y": "8 Pd (6 at 3.06 and 2 at 3.17 Å) and 6 Sn at 3.34 Å", "Pd1": "6 Sn at 2.89 Å, 6 Pd at 3.12 Å and 2 Y at 3.17 Å", "Pd2": "4 Sn (3 at 2.70 and 1 at 2.79 Å), 4 Pd (1 at 3.04 and 3 at 3.12 Å) and 3 Y at 3.06 Å", "Sn": "7 Pd (3 at 2.70, 1 at 2.79 and 3 at 2.89 Å) and 3 Y at 3.34 Å"}, "shortest_distances_of_other_pairs_Å": {"Sn–Sn": 3.49}, "lowest_mixture_of_other_formulas": [{"formula": "Y13Pd40Sn31", "space_group": "P6/mmm", "share_of_atoms": 0.636, "formation_energy_eV_per_atom": -0.773, "structure_is_from": "the Materials Project"}, {"formula": "YPd2Sn", "space_group": "P6_3/mmc", "share_of_atoms": 0.273, "formation_energy_eV_per_atom": -0.913, "structure_is_by_analogy": true}, {"formula": "Pd2Sn", "space_group": "Pnma", "share_of_atoms": 0.091, "formation_energy_eV_per_atom": -0.528, "structure_is_from": "the Materials Project"}], "energy_above_that_mixture_meV_per_atom": 22}, "notes_on_the_results": {"notes": ["The YPd₂Sn in the mixture lies 28 meV per atom below a measured form, which is in space group Fm-3m (COD 1523938).", "The relaxed crystal is itself among the listed phases, one built by analogy with a form of YPd₃Ga₂.", "No lower state came from starting with parallel spins."]}, "run_times": {"relaxation_and_ground_state": ["The learned potential PET-MAD, first guess at the structure, which DFT may not use (12 atoms): 9 s on 4 vCPUs (AMD EPYC).", "r²SCAN single point, 5 runs (12 atoms): from 9 s (192 k-points, light settings) to 20 s (484 k-points) on 4 vCPUs (AMD EPYC), summing to 75 s.", "r²SCAN relaxation, 2 runs (12 atoms): 10 s (192 k-points, 5 steps) and 11 s (484 k-points, 4 steps) on 16 vCPUs (AMD EPYC).", "r²SCAN single point with band energies (12 atoms, 243 k-points, bands at 104 k-points): 15 s on 16 vCPUs (AMD EPYC).", "r²SCAN single point with density of states (12 atoms, 147 k-points, 1,176-point k-mesh for the density of states): 10 s on 16 vCPUs (AMD EPYC).", "r²SCAN+SOC single point with density of states (12 atoms, 147 k-points, 1,176-point k-mesh for the density of states): 27 s on 16 vCPUs (AMD EPYC).", "Together these used 25 vCPU-minutes."]}}